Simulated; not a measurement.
{"material": "amorphous As₃₉Ge₃₀Te₃₁", "nominal_atomic_percent": {"As": 39.0, "Ge": 30.0, "Te": 31.0}, "how_its_cells_were_made": "A learned potential (a NEP) cooled 6 melts of about 100 atoms (starting temperature 1200 K) at 0.7 K/ps, under 0.3 GPa, and another, PET-MAD, annealed them. VASP, in r²SCAN+rVV10 without spin, then relaxed each glass's atoms and volume at 0 K. The melts were cooled under a load, which was chosen to bring six trial glasses near their measured densities. So fast a quench leaves more disorder than a real glass has, and the composition may really crystallise or unmix.", "cell": "Number 4 of 6. One cell's values scatter about the glass's.", "atoms_in_the_cell": {"As": 40, "Ge": 31, "Te": 32}, "structure": {"method": "A learned potential's quench, last relaxed in r²SCAN+rVV10 by our DFT code.", "cubic_cell_side_angstrom": 14.378, "positions_angstrom": {"As": [[12.82, 9.45, 10.68], [1.8, 0.68, 4.97], [10.99, 6.5, 11.51], [6.15, 5.79, 8.19], [0.61, 11.3, 0.36], [5.42, 0.07, 0.52], [7.78, 14.29, 11.83], [9.28, 4.5, 5.99], [9.76, 0.12, 4.54], [3.94, 12.46, 0.08], [12.59, 12.98, 4.7], [11.72, 14.31, 1.6], [7.91, 1.39, 3.43], [9.32, 7.01, 5.84], [12.8, 12.22, 2.38], [13.33, 11.82, 10.95], [5.57, 2.37, 5.92], [12.57, 9.74, 6.76], [5.04, 1.38, 12.77], [8.54, 3.42, 10.2], [14.08, 0.64, 1.53], [1.38, 11.49, 11.09], [2.98, 2.08, 8.53], [2.73, 14.11, 2.85], [9.45, 12.96, 10.54], [2.02, 13.86, 11.22], [1.96, 13.84, 13.66], [2.78, 1.81, 13.8], [3.88, 5.95, 7.25], [6.16, 3.88, 9.81], [8.56, 8.03, 1.86], [8.5, 10.77, 11.33], [8.39, 12.45, 4.5], [4.97, 11.69, 12.36], [0.12, 8.27, 12.09], [1.77, 9.92, 12.98], [3.88, 1.64, 1.67], [7.28, 12.18, 13.04], [11.39, 13.77, 13.6], [12.93, 0.92, 12.4]], "Ge": [[5.46, 1.88, 8.34], [9.91, 4.53, 8.44], [7.9, 0.2, 1.33], [3.52, 3.59, 6.63], [7.6, 7.63, 4.09], [3.18, 5.62, 1.78], [6.91, 6.68, 0.58], [9.36, 3.31, 13.97], [1.52, 10.8, 8.66], [14.09, 9.14, 8.6], [5.34, 10.99, 2.62], [9.14, 0.84, 13.66], [9.09, 5.02, 12.06], [5.39, 5.06, 12.23], [2.37, 11.79, 5.37], [4.48, 13.8, 11.25], [13.88, 0.62, 4.05], [3.61, 8.11, 4.88], [10.22, 6.2, 2.26], [14.21, 11.44, 5.8], [12.06, 3.32, 9.2], [8.54, 10.66, 7.4], [12.93, 11.81, 13.39], [2.53, 6.05, 9.29], [12.96, 8.38, 14.0], [6.83, 4.46, 6.21], [8.35, 13.07, 8.29], [11.97, 2.95, 13.44], [3.73, 6.74, 12.97], [13.86, 4.38, 5.64], [11.41, 10.09, 2.27]], "Te": [[10.96, 10.07, 13.68], [12.08, 6.11, 0.4], [14.24, 2.88, 7.9], [10.02, 10.31, 4.65], [12.23, 2.52, 4.59], [11.55, 0.92, 10.13], [10.45, 7.01, 9.02], [0.14, 6.56, 8.33], [1.59, 5.68, 13.89], [13.69, 3.21, 1.09], [6.29, 4.09, 0.2], [1.51, 6.54, 3.69], [4.59, 7.98, 0.9], [3.54, 8.06, 10.63], [6.79, 10.12, 9.49], [8.6, 12.14, 1.91], [3.63, 10.15, 7.27], [0.41, 13.03, 7.87], [5.88, 5.64, 4.04], [5.64, 13.62, 8.78], [7.36, 7.05, 12.31], [14.32, 9.1, 1.71], [6.25, 9.69, 4.94], [9.32, 3.58, 2.33], [2.66, 3.73, 10.57], [11.09, 11.29, 8.31], [1.87, 3.38, 4.52], [12.89, 4.63, 11.41], [5.05, 13.42, 3.93], [2.78, 10.19, 3.21], [9.26, 0.87, 7.07], [11.49, 7.12, 4.39]]}}, "density": {"method": "The volume that VASP's r²SCAN+rVV10 gave after the learned potential's quench.", "known_error": "It was about 4% under the measured density in 32 chalcogenide glasses and films.", "g_per_cm3": 5.21}, "thermal_conductivity": {"method": "Calculated by the harmonic theory of Allen and Feldman, in r²SCAN+rVV10 without spin, by our plane-wave PAW DFT code. That relaxed the cell's atoms again at its volume, to 0.003 eV/Å, and found its force constants by perturbation theory, at 300 eV and Γ. They were interpolated to 4×4×4 wavevectors. The long-ranged forces of the Born charges are left out in this cell, where the filled and empty levels at that k-point, which may be a defect's, lie within 0.5 eV, and the levels there are smeared by 0.05 eV. A mode's diffusivity sums its couplings to the others by the heat flux, and we gave that sum's delta function a Gaussian's standard deviation of 0.38 meV, which is four spacings of the lower half of the modes. The modes have Bose–Einstein statistics, and the structure is frozen at every temperature. Anharmonicity, the long free paths of sound waves, any electrons' heat and a film's interfaces are left out.", "known_error": "It usually reads low, and it failed its check on changes. For about 35 chalcogenide glasses and films at room temperature, it gave a median of about 0.75 of the measured value, and 0.6 to 1.15 for eight in ten. Most bulk selenides read about 0.7, as did Ge₂Sb₂Te₅, the best-measured film, while one laboratory's films and two Te-rich glasses mostly read high. It followed the changes among bulk Ge–Ga–Se glasses, but among like tellurides it did worse than assuming none. Other temperatures are unchecked, and many such glasses soften or crystallise below 600 K.", "at_300_k_w_per_m_k": 0.146, "along_x_y_and_z_at_300_k_w_per_m_k": [0.145, 0.123, 0.171], "by_temperature_w_per_m_k": {"100 K": 0.134, "150 K": 0.141, "200 K": 0.144, "250 K": 0.145, "300 K": 0.146, "400 K": 0.147, "500 K": 0.148, "600 K": 0.148}}, "run_times": ["r²SCAN+rVV10 relaxation, perturbation theory and Allen–Feldman sums in our DFT code (103 atoms): 1,189 s on 16 vCPUs (AMD EPYC)."]}